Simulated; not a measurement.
{"formula": "C20H10BF2N3S4", "space_group": "P-1", "property": "point defect", "of": {"defect": "N vacancy", "site": ["N", "2i", 0.2621, 0.8568, 0.2806]}, "method": {"name": "r²SCAN+rVV10 supercell at one k-point, searched from several starting structures in PBEsol, corrected for its size, and set against HSE06's band edges", "program": "VASP 6.6.1, with our DFT code for the band edges and the permittivity, and pydefect 0.10.1 for the correction", "known_error": "Seven anion vacancies' levels were 0.6 eV from measured ones on average; formation energies were 0.5 eV off for Schottky and Frenkel pairs, nearly all in halides, and a like calculation of neutral oxygen vacancies was 0.8 eV off."}, "notes": ["Charges from +3 to −1 were calculated, in a supercell of 160 atoms whose images lie 12.6 Å apart. There, at one mean-value k-point, away from Γ, VASP relaxed 19 defect structures with PBEsol, and then, with r²SCAN+rVV10, the best at each charge that the defect held. A relaxation stops, often at its first step in the second functional, once it is predicted to gain under 4 meV more in the first or 8 meV in the second, and that gain is counted. One that runs out of steps may have up to 50 meV left. The size correction (after Kumagai and Oba) uses a static permittivity of 3.0 to 4.6 by axis. Of three sites it is on the one that is lowest at a charge of +1, by 0.10 and 1.35 eV in PBEsol. Its other charges were started only there, and on another site its levels may differ."], "caution": "Some of these results are doubtful; see the notes after them.", "structure": {"cell": {"a": 7.409, "b": 11.928, "c": 11.904, "alpha": 64.96, "beta": 84.01, "gamma": 77.34}, "sites": [["C", "2i", 0.049, 0.4396, 0.2525], ["C", "2i", 0.0779, 0.3853, 0.1658], ["C", "2i", 0.1231, 0.293, 0.0117], ["C", "2i", 0.2055, 0.4762, 0.2662], ["C", "2i", 0.2123, 0.9823, 0.7259], ["C", "2i", 0.2243, 0.1115, 0.6675], ["C", "2i", 0.2325, 0.5267, 0.3531], ["C", "2i", 0.2409, 0.3395, 0.5668], ["C", "2i", 0.2458, 0.4682, 0.4829], ["C", "2i", 0.2586, 0.9805, 0.2328], ["C", "2i", 0.2553, 0.3805, 0.1131], ["C", "2i", 0.2627, 0.931, 0.8476], ["C", "2i", 0.2793, 0.6564, 0.4268], ["C", "2i", 0.2842, 0.0379, 0.3081], ["C", "2i", 0.2887, 0.7834, 0.4037], ["C", "2i", 0.2813, 0.328, 0.0245], ["C", "2i", 0.2809, 0.1565, 0.7462], ["C", "2i", 0.2877, 0.2857, 0.69], ["C", "2i", 0.3149, 0.9636, 0.4339], ["C", "2i", 0.3161, 0.835, 0.4837], ["H", "2i", 0.0777, 0.5492, 0.6955], ["H", "2i", 0.0991, 0.2519, 0.9507], ["H", "2i", 0.1664, 0.9295, 0.6833], ["H", "2i", 0.2341, 0.0318, 0.1343], ["H", "2i", 0.2686, 0.8353, 0.9155], ["H", "2i", 0.2817, 0.1383, 0.2683], ["H", "2i", 0.3286, 0.3388, 0.7342], ["H", "2i", 0.3384, 0.0067, 0.4935], ["H", "2i", 0.34, 0.7749, 0.5811], ["H", "2i", 0.4074, 0.3165, 0.9728], ["B", "2i", 0.2491, 0.7742, 0.205], ["N", "2i", 0.2558, 0.6471, 0.3195], ["N", "2i", 0.2621, 0.8568, 0.2806], ["N", "2i", 0.2751, 0.5518, 0.5272], ["S", "2i", 0.0567, 0.6759, 0.8946], ["S", "2i", 0.1838, 0.2305, 0.5207], ["S", "2i", 0.324, 0.0375, 0.8917], ["S", "2i", 0.3892, 0.4442, 0.1715], ["F", "2i", 0.0902, 0.8173, 0.1383], ["F", "2i", 0.403, 0.7764, 0.1278]], "relaxed_in": "r²SCAN+rVV10", "starting_structure": "a measured one from the Crystallography Open Database"}, "values": {"host_band_gap_eV": 2.39, "stable_charges": [0, -1], "transition_levels": [{"charges": "0/-1", "above_valence_band_eV": 1.09, "below_conduction_band_eV": 1.3}], "formation_energy_with_fermi_level_at_valence_band_top_eV": {"+1": 2.47, "0": 1.92, "-1": 3.02}, "formation_energy_with_fermi_level_in_mid_gap_eV": 1.82, "growth_for_these_energies": {"chemical_potentials_from_elements_at_0_K_eV": {"N": -0.74}, "in_equilibrium_with": ["the phases into which the crystal would decompose, in its place", "elemental C", "solid (NH₄)₂S₅ from the Materials Project", "solid (NH₄)₂S from OQMD", "solid CH₄ from the Materials Project"]}, "unpaired_electrons": {"0": 1, "-1": 0}, "capture_of_a_carrier": {"charge_before": 0, "captures": "electron", "zero_phonon_line_eV": 1.3, "relaxation_energy_eV": 0.2, "mean_phonon_energy_meV": 126, "huang_rhys_factor": null, "classical_barrier_to_nonradiative_capture_eV": 1.51, "emission_peak_if_radiative_eV": 1.1, "emission_width_at_300_K_eV": 0.38}}, "ground_state": {"method": "r²SCAN+rVV10", "program": "our DFT code", "energy_above_hull_meV_per_atom": 246, "magnetic_order": "none"}, "notes_on_the_results": {"notes": ["Aligned by the mean electrostatic potential, HSE06's valence-band top lies 0.26 eV below r²SCAN+rVV10's, and its conduction-band bottom 0.35 eV above r²SCAN+rVV10's, whose gap is 1.78 eV with the supercell's settings. Unless it is said below, a deep level stays put while those edges move, so its depth changes by that edge's shift.", "At a charge of 0, with one unpaired electron and 44% of the atoms' spin on three C, one H atom nearby moves 2.3 Å, into the empty site, and then has 1 C at 1.11 Å, while one other H atom moves 1.5 Å towards the site, and two C have formed a bond of 1.49 Å. At a charge of −1, one H atom nearby moves 2.3 Å, into the empty site, and then has 1 C at 1.10 Å, while one other H atom moves 1.5 Å towards the site, and two C have formed a bond of 1.49 Å.", "By these energies the crystal can't form from F₂, H₂ and N₂ at 1000 K and 1 bar (−1.09 eV for F, −0.71 eV for H and −1.03 eV for N), so, of the growths that its competing phases allow, the one that needs the least of those gases is taken, whether or not it is the best. These energies put the crystal 246 meV per atom above its competing phases of other formulas, so it is taken as level with them, which narrows the chemical potentials' range or fixes them.", "At a charge of 0 the defect can capture an electron from the conduction-band bottom, which frees 1.30 eV. The atoms then move, by 1.2 amu^½ Å in mass-weighted distance, and give 0.20 eV to phonons, so the emission peaks at 1.10 eV. Of that relaxation, 0.03 eV is the correction for the cell's size, mostly for the ions' polarisation beyond it. The motion and its forces are only those within the cell. By the forces that set off that motion, the phonons' mean energy is 126 meV, and so the Huang–Rhys factor is 1.6. That makes the band 0.37 eV wide at half its height in the cold, and 0.38 eV at 300 K. The two states' parabolas cross 1.5 eV up, which is the classical barrier to capture without light. Any error in HSE06's gap passes into these energies. Stiff modes rule the phonons' mean energy, and far softer ones the atoms' motion, so that Huang–Rhys factor can't be trusted. The electron is taken from its band's edge, though by this method it first traps itself in this crystal, by perhaps 0.16 eV, which would lower the zero-phonon line by as much. In our tests in GaN, this method's emission peaks were 0.15 to 0.9 eV too low.", "No growth is in equilibrium with so unstable a crystal. Its own atoms' chemical potentials are on average 0.25 eV higher than those that are used, and one element's may be many times that, which would shift the formation energies, but not the levels.", "At a charge of +1, where it isn't stable, the last carriers may be the band's own, which only so small a cell holds near the defect. Only the nearest neighbours are listed, so longer bonds may be left out.", "The remaining notes are on the crystal's structure and ground state.", "In our tests on crystals of molecules, so narrow a gap in r²SCAN+rVV10 was typically 25 to 40% narrower than HSE06's, which may itself be too narrow."]}, "run_times": {"this_property": ["Our DFT code, r²SCAN single point, 2 runs (80 atoms): 18 s (45 k-points) and 25 s (12 k-points) on 16 vCPUs.", "Our DFT code, r²SCAN single point with band energies, 3 runs (80 atoms): from 16 s (24 k-points, bands at 4 k-points) to 48 s (12 k-points, bands at 45 k-points) on 16 vCPUs, summing to 1.7 min.", "Our DFT code, HSE06 single point with band energies (80 atoms, 8 k-points, bands at 2 k-points): 6.6 min on 32 vCPUs (Intel Xeon).", "Our DFT code, r²SCAN DFPT Γ-point phonons, permittivity and Born charges with their ground state (80 atoms, 24 k-points, further k-points of its own for the field's response): 16 min on 16 vCPUs (Intel Xeon).", "pydefect, finite-size charge corrections, 22 runs: 2 to 3 s each on 4 vCPUs, summing to 53 s.", "Its runs, timed or not, include those on the perfect crystal, and any on an element, but not those behind its hull of competing phases."]}}